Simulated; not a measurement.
{"formula": "CoAl", "space_group": "Pm-3m", "property": "relaxed structure and ground state", "method": {"name": "revPBE+D3", "program": "dft", "in_general": "The crystal is relaxed with density functional theory in a plane-wave PAW code, using revPBE+D3, with spin. That is revPBE, a GGA functional, with the D3(BJ) correction for dispersion forces. DFT starts from a learned potential's guess (PET-MAD or PET-OMat) where that lies near the starting structure, and from the starting structure too where the guess goes far. A few collinear magnetic orders are tried wherever a moment survives, and the relaxation keeps the starting symmetry unless such an order lowers it. All this is at 0 K, for perfectly ordered crystals, without zero-point energy, spin–orbit coupling or a Hubbard U."}, "structure": {"cell": {"a": 2.805}, "sites": [["Co", "1a", 0, 0, 0], ["Al", "1b", 0.5, 0.5, 0.5]], "relaxed_in": "revPBE+D3", "starting_structure": "a calculated one from the Open Quantum Materials Database", "before_relaxation": {"space_group": "Pm-3m", "cell": {"a": 2.82}, "sites": [["Co", "1a", 0, 0, 0], ["Al", "1b", 0.5, 0.5, 0.5]]}}, "values": {"volume_Å3_per_atom": 11.03, "density_g_per_cm3": 6.47, "formation_energy_eV_per_atom": -0.679, "band_gap_eV": 0.0, "magnetic_order": "none"}, "notes_on_the_results": {"notes": ["Relaxed CoAl: space group Pm-3m, 2 atoms in the primitive cell, 11.03 Å³ per atom, 6.47 g/cm³", "Neighbours: Co has 8 Al at 2.43 Å and 6 Co at 2.80 Å. Al has 8 Co at 2.43 Å and 6 Al at 2.80 Å.", "Formation energy: −0.679 eV per atom, from ferromagnetic hcp Co (space group P6_3/mmc) and fcc Al (space group Fm-3m).", "Magnetism: no moments. No lower state came from starting with parallel or opposed spins.", "Band gap (revPBE+D3): none, so it is a metal. The density of states at the Fermi level, averaged over about 0.1 eV, is 0.33 per eV per atom."]}, "run_times": {"this_calculation": ["revPBE+D3 single point, 9 runs: from 3 s (2 atoms, 500 k-points, spin-polarised) to 7 s (4 atoms, 1,728 k-points, spin-polarised, light settings) on 4 vCPUs (AMD EPYC), summing to 42 s.", "revPBE+D3 relaxation, 2 runs (2 atoms): 6 s (4,000 k-points, 6 steps) and 8 s (9,826 k-points, 4 steps) on 4 vCPUs (AMD EPYC).", "revPBE+D3 single point with band energies (2 atoms, 2,048 k-points, bands at 338 k-points): 4 s on 4 vCPUs (AMD EPYC).", "s-dftd3, D3 dispersion energies at several volumes (2 atoms): 1 s on 4 vCPUs (AMD EPYC).", "Together these used 4.1 vCPU-minutes."]}}